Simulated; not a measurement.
{"formula": "NiRuF5", "space_group": "C2/c", "property": "orbital make-up of the electronic states", "method": {"name": "r²SCAN+U (U = 2.4 eV on Ni), with Löwdin's projections of the states", "program": "our DFT code", "known_error": "In our tests on eleven compounds of Cr to Ni, VASP's U, which acts on other orbitals than our DFT code's, gave the d states 1 to 9 points more of the valence edge, in one made the lowest empty state another band's, and moved the d states' centre up by up to 0.4 eV and the anion's p down by up to 0.6 in the five where those were compared, while another choice of orbitals often changes a share by 10 to 60% of itself."}, "notes": ["Our DFT code projects the states on free atoms' orbitals, made orthogonal by Löwdin's method, and our own script averages over energy, so counts and shares are approximate.", "A shell's centre is the mean energy of the middle 80% of its filled states, over all its element's atoms, and its marks are the means around their 10% and 90% points. Its count includes its share of the bonds, so a formally empty shell has one too.", "What a shell has below the lowest energy that is counted, as in the 2s bands of N, O and F, is left out, so its count can be short.", "Energies are from the valence-band top, and states are counted down to −12 eV. A shell may have gaps between its marks, so its centre is a mean and needn't be a level. Weight in a distant band can pull a mark far out, and the centre too.", "The U lowers the filled states of the shell that it acts on and raises the empty ones, so these figures depend on its size.", "The shares of the highest filled and the lowest empty state are means over any states that are degenerate with them. Those within 0.3 eV can differ, since a flatter band nearby can outweigh that state.", "The rest of the states lies in shells that aren't named, such as most elements' outer s, or in no orbital, as between the atoms. Most metals' empty p shells aren't projected on, so their neighbours' counts and shares take in part of that weight.", "The remaining notes are on the crystal's structure and ground state.", "r²SCAN+U can choose the wrong magnetic order, or give one to a crystal that really has none."], "caution": "The crystal's structure or ground state is in some doubt; see the notes after the results.", "values": {"filled_shells": {"Ni 3d": {"electrons_per_atom": 8.1, "centre_eV": -4.46, "lower_mark_eV": -7.4, "upper_mark_eV": -3.0}, "Ru 4d": {"electrons_per_atom": 6.0, "centre_eV": -2.49, "lower_mark_eV": -7.4, "upper_mark_eV": -0.3}, "F 2p": {"electrons_per_atom": 5.6, "centre_eV": -5.68, "lower_mark_eV": -7.6, "upper_mark_eV": -3.6}}, "shares_within_0.3_eV_of_the_valence_band_top_percent": {"Ru 4d": 78, "F 2p": 20, "the rest": 2}, "shares_within_0.3_eV_of_the_conduction_band_bottom_percent": {"Ru 4d": 81, "F 2p": 15, "Ni 3d": 1, "the rest": 3}, "shares_of_the_highest_filled_state_percent": {"Ru 4d": 77, "F 2p": 21, "the rest": 2}, "shares_of_the_lowest_empty_state_percent": {"Ru 4d": 79, "F 2p": 11, "Ni 3d": 2, "the rest": 8}}, "structure": {"cell": {"a": 7.83, "b": 6.932, "c": 7.922, "beta": 116.93}, "sites": [["Ni", "4e", 0, 0.0954, 0.25], ["Ru", "4c", 0.25, 0.25, 0], ["F", "4e", 0, 0.7916, 0.25], ["F", "8f", 0.1097, 0.2862, 0.15], ["F", "8f", 0.2105, 0.0317, 0.4992]], "relaxed_in": "r²SCAN+U (U = 2.4 eV on Ni)", "starting_structure": "a calculated one from the Alexandria database"}, "ground_state": {"method": "r²SCAN+U", "program": "our DFT code", "energy_above_hull_meV_per_atom": 172, "magnetic_order": "antiferromagnetic", "kind_of_order_is_decided_in_this_method": false}, "notes_on_the_results": {"notes": ["The remaining notes are on the crystal's structure and ground state.", "The magnetic order is undecided, since the lowest states are too close to rank with confidence.", "The crystal has moments on Ru, which has no U, and in our tests on such compounds the gap in r²SCAN+U was typically a third of HSE06's.", "The ground state leaves out spin–orbit coupling, which is strong on Ru, and can change or remove the moments, and with them the order and any gap."]}, "run_times": {"this_property": ["Our DFT code, r²SCAN+U single point with density of states (28 atoms, 100 k-points, 8×8×8 k-mesh for the density of states, spin-polarised): 4.1 min on 16 vCPUs (AMD EPYC)."]}}